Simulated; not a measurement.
{"formula": "Na2Ga2GeSe6", "space_group": "Fdd2", "property": "surface energy and band edges", "of": {"face": "(1 0 0)", "terminations": ["Se, with Na at 0.29 Å beneath it as cut", "Se, with Ge at 0.61 Å beneath it as cut"]}, "method": {"name": "r²SCAN+rVV10 on a slab, with HSE06 for the band edges that are marked so", "program": "dft", "known_error": "In our tests on ten faces, ionisation energies were on average 0.4 eV off in HSE06 and 0.8 in r²SCAN, and up to 1.1 and 1.7 too low (MgO), and seven faces' affinities 0.3 and 0.4 eV off on average, and up to 0.9 and 1.2; the surface energy is untested."}, "notes": ["The band edges are the crystal's own, and leave out the face's states in the gap, which either side may hold.", "The cut breaks 4.5 Na–Se (2.91 to 3.48 Å), 3.4 Ga–Se (2.38 to 2.44 Å) and 1.1 Ge–Se (2.36 Å) bonds per nm², for the two new faces together.", "The slab's two sides differ, so its energy and stress are their means, and any pair of numbers is in the order of the terminations.", "The slab is bare and stoichiometric. A learned potential (PET-OMat) chose its cut and starting positions, from which r²SCAN+rVV10 relaxed it, with its middle held. A reconstruction may have been missed.", "The remaining notes are on the crystal's structure and ground state.", "The gap in r²SCAN+rVV10 is typically 20 to 30% too narrow, by our tests."], "caution": "Some of these results are doubtful; see the notes after them.", "structure": {"cell": {"a": 13.199, "b": 23.62, "c": 7.531}, "sites": [["Na", "16b", 0.084, 0.2042, 0], ["Ga", "16b", 0.1112, 0.1164, 0.538], ["Ge", "8a", 0, 0, 0.2481], ["Se", "16b", 0.0459, 0.4223, 0.5705], ["Se", "16b", 0.0621, 0.3594, 0.0773], ["Se", "16b", 0.1078, 0.2716, 0.6759]], "relaxed_in": "r²SCAN+rVV10", "starting_structure": "a calculated one from the Materials Cloud three-dimensional crystals database, as copied in the data set Massive Atomic Diversity", "slab": {"atoms": 66, "thickness_A": 19.8, "surface_cell": {"a": 7.53, "b": 12.4, "gamma": 107.7}}}, "values": {"mean_surface_energy_J_per_m2": 0.6, "ionisation_energy_eV": [6.17, 6.6], "electron_affinity_eV": [3.84, 4.27], "ionisation_energy_hse06_eV": [6.49, 6.93], "electron_affinity_hse06_eV": [3.63, 4.08], "filled_surface_states_above_valence_top_eV": 0.86, "mean_tensile_surface_stress_averaged_over_directions_N_per_m": 0.0, "outer_atoms_move_out_from_slab_middle_A": [{"Se": 0.11}, {"Se": -0.06}]}, "ground_state": {"method": "r²SCAN+rVV10", "program": "dft", "energy_above_hull_meV_per_atom": 0, "magnetic_order": "none"}, "notes_on_the_results": {"notes": ["Another cut of this face, which the learned potential puts about as low or lower, wasn't calculated to the end or failed a check."]}, "run_times": {"this_property": ["The learned potential PET-OMat, first guess at the structure, which DFT may not use (22 atoms): 8 s on 4 vCPUs (AMD EPYC).", "The learned potential PET-OMat, screening and relaxations of candidate slabs, 6 runs: from 69 s (at most 128 atoms, 1 face) to 7.4 min (at most 128 atoms, 13 faces) on 16 vCPUs, summing to 17 min.", "r²SCAN+rVV10 single point, 37 runs: from 20 s (22 atoms, 24 k-points) to 17 min (132 atoms, 20 k-points, cell with vacuum) on 16 vCPUs, summing to 2.4 h.", "r²SCAN+rVV10 single point, 4 runs (22 atoms): from 45 s (24 k-points) to 91 s (30 k-points) on 4 vCPUs (Intel Xeon), summing to 4.4 min.", "r²SCAN+rVV10 relaxation in a fixed cell, 8 runs (6 k-points, cell with vacuum): from 81 s (44 atoms, 8 steps) to 5.4 min (88 atoms, 8 steps) on 16 vCPUs (Intel Xeon), summing to 25 min.", "r²SCAN+rVV10 single point with band energies, 3 runs (6 k-points, bands at 17 k-points, cell with vacuum): from 2.9 min (66 atoms) to 7.9 min (88 atoms) on 16 vCPUs (Intel Xeon), summing to 16 min.", "r²SCAN+rVV10 single point with band energies, 2 runs (22 atoms, bands at 1 k-point): 35 s (12 k-points) and 38 s (15 k-points) on 4 vCPUs (Intel Xeon).", "HSE06 single point with band energies (22 atoms, 15 k-points, bands at 1 k-point): 60 s on 16 vCPUs (Intel Xeon).", "HSE06 single point (44 atoms, 2 k-points, cell with vacuum): 97 s on 16 vCPUs (Intel Xeon).", "Together these used 55 vCPU-hours.", "These runs were for 10 cuts of its faces together."]}}